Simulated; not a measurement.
{"formula": "Cu2CdGeTe4", "space_group": "I-42m", "property": "piezoelectric response", "method": {"name": "r²SCAN+rVV10, from the Berry phases and stresses of strained cells, the Born charges and the vibrations at Γ, at 0 K, with the response to a field in r²SCAN", "program": "dft", "known_error": "In our tests of r²SCAN on three crystals like wurtzite, d₃₃ was 2 to 20% from the measured one, and a soft crystal's coefficients, or those whose electrons' and atoms' parts largely cancel, can be much further off."}, "notes": ["The coefficients are the independent ones of one domain, in Voigt's notation, with x along a and y in the plane of a and b. e is for a held strain, and d for a free crystal.", "The values leave out spin–orbit coupling.", "The remaining notes are on the crystal's structure and ground state.", "r²SCAN+rVV10 puts Cu's and Ag's filled d levels too high, so such a compound's gap is typically 0.6 to 1.1 eV too narrow, and can close.", "With spin–orbit coupling a gap in r²SCAN+rVV10 is usually too narrow, so it needn't be nearer the real one than the gap without."], "caution": "Some of these results are doubtful; see the notes after them.", "values": {"largest_longitudinal_e_C_per_m2": null, "largest_longitudinal_d_pC_per_N": null, "largest_shear_d_pC_per_N": null, "size_of_hydrostatic_d_pC_per_N": null, "largest_longitudinal_g_mV_m_per_N": null, "largest_thickness_coupling_k2_percent": null, "largest_shear_thickness_coupling_k2_percent": null, "largest_clamped_film_e31f_C_per_m2": null, "largest_harvesting_figure_GPa": null, "e_C_per_m2": null, "d_pC_per_N": null}, "structure": {"cell": {"a": 6.151, "c": 11.918}, "sites": [["Cu", "4d", 0, 0.5, 0.25], ["Cd", "2a", 0, 0, 0], ["Ge", "2b", 0, 0, 0.5], ["Te", "8i", 0.2359, 0.2359, 0.3622]], "relaxed_in": "r²SCAN+rVV10", "starting_structure": "a calculated one from the Materials Project"}, "ground_state": {"method": "r²SCAN+rVV10", "program": "dft", "energy_above_hull_meV_per_atom": 13, "magnetic_order": "none"}, "notes_on_the_results": {"notes": ["The numbers that follow are only as calculated, and are too unsure to count as results. In r²SCAN+rVV10 the least direct gap is only 0.20 eV, which is too small for us to rely on the response to a field. The response to a field didn't converge with the k-points. The DFT code puts the error of ε∞ at 14.", "Piezoelectric stress coefficients, with x along a and y in the plane of a and b: e₁₄ = 0.02 and e₃₆ = 0.04 C/m². Strain coefficients, for a free crystal, as calculated but too unsure to count: d₁₄ = 0.8 and d₃₆ = 1.4 pC/N.", "Elastic constants, with the atoms free and no field: C₁₁ = 74.2, C₁₂ = 45.5, C₁₃ = 45.3, C₃₃ = 71.0, C₄₄ = 30.8 and C₆₆ = 31.9 GPa.", "The longitudinal e is largest in size along (x, y, z) = (0.58, 0.58, 0.58), at +0.03 C/m². Of that, +0.64 comes from the electrons with the atoms held, and −0.61 from the atoms' shifts.", "A plate's most nearly longitudinal thickness vibration has a coupling k² of under 0.1%, however the plate is cut. A shear thickness vibration's k² is under 0.1% in any cut.", "In a film that its substrate holds in the plane, the transverse coefficient e₃₁,f, which is the charge on its faces for a stretch in the plane, is up to 0.04 C/m² in size, with the film's normal along c. The harvesting figure e₃₁,f²/ε is under 0.1 GPa.", "In size, the largest longitudinal d is 0.6 pC/N, along (x, y, z) = (0.58, 0.58, 0.58). The largest voltage coefficient g of a plate with electrodes on its faces, which is d over the free crystal's permittivity, both along its normal, is 3.7 mV m/N, along (x, y, z) = (0.58, 0.58, 0.57). The largest shear coefficient of any cut is 1.4 pC/N in size, with the field along c, and the shear in the plane normal to the field. The crystal isn't polar, so an equal pressure on all sides gives no polarisation.", "No total e here reaches 0.1 C/m², and two programs' values can differ by 0.02 C/m², so e and the figures that follow from it are rough."]}, "run_times": {"this_property": ["r²SCAN+rVV10 finite-difference Γ-point phonons with their ground state (8 atoms, 200 k-points): 6.1 min on 16 vCPUs (Intel Xeon).", "r²SCAN DFPT permittivity and Born charges with their ground state (8 atoms, 200 k-points, 800-point k-mesh for the field's response in a reduced basis): 5.7 min on 16 vCPUs (Intel Xeon).", "r²SCAN DFPT permittivity and Born charges with their ground state (8 atoms, 800 k-points, 1,920-point k-mesh for the field's response in a reduced basis): 8.9 min on 32 vCPUs (AMD EPYC).", "r²SCAN+rVV10 single point with Berry-phase polarisation, 5 runs (8 atoms, 8×8×8 k-mesh): 44 s to 2.5 min each on 16 vCPUs, summing to 8.0 min.", "Together these used 10 vCPU-hours."]}}